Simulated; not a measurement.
{"formula": "Ni5PtAl6", "space_group": "Cmmm", "property": "relaxed structure and formation energy", "method": {"name": "r²SCAN", "program": "dft", "known_error": "On alloys and other crystals with few anions or none in our tests, it missed measured formation enthalpies by 0.05 eV per atom and volumes by 1.5% on average. Its competing phases and elements may have used any of our builds. Put on one zero, their energies agreed within 0.13 meV per atom in nine of ten, but about one magnetic run in fifty ended in another state."}, "notes": ["A learned potential took the relaxation's first steps, and DFT finished it. No distortion of lower symmetry was looked for, except any that an order of spins or orbitals brings, so the crystal may be unstable against one.", "The values with spin–orbit coupling rest on a further run, with no atom moved. All the others leave it out.", "The hull is built from a list of measured and predicted phases of these elements, in the same method. Most of those were relaxed by a learned potential and then loosely by DFT, which in a few left the potential's cell as it was.", "In our tests the cohesive energies of 22 transition metals missed by 0.4 eV per atom on average, and a compound carries its elements' errors in proportion.", "The states at the Fermi level are averaged over about 0.1 eV.", "A label such as Ni1 counts that element's sites, in the structure's order.", "The formation energy is relative to ferromagnetic fcc Ni, fcc Pt and fcc Al.", "Our list of phases has no other structure of this formula, so none was compared."], "values": {"formation_energy_eV_per_atom": -0.729, "energy_above_hull_meV_per_atom": 20, "cohesive_energy_eV_per_atom": 4.94, "band_gap_eV": 0.0, "states_at_fermi_level_per_eV_per_atom": 0.38, "unenhanced_sommerfeld_coefficient_mJ_per_K2_per_mol_of_atoms": 0.89, "density_g_per_cm3": 7.36, "volume_Å3_per_atom": 12.22, "magnetic_order": "none", "formation_energy_with_spin_orbit_eV_per_atom": -0.724, "band_gap_with_spin_orbit_eV": 0.0, "states_at_fermi_level_with_spin_orbit_per_eV_per_atom": 0.38, "dimensions_of_bonding": 3, "is_polar": false, "nearest_neighbours_Å": {"Ni–Al": 2.45, "Pt–Al": 2.55}, "neighbours": {"Ni1": "8 Al (4 at 2.47 and 4 at 2.54 Å), 4 Ni at 2.88 Å and 2 Pt at 2.91 Å", "Ni2": "8 Al (2 at 2.45, 2 at 2.47 and 4 at 2.50 Å) and 6 Ni (2 at 2.88, 2 at 2.91 and 2 at 2.93 Å)", "Ni3": "8 Al (2 at 2.49, 4 at 2.53 and 2 at 2.55 Å), 2 Pt at 2.89 Å and 4 Ni at 2.91 Å", "Pt": "8 Al (4 at 2.55 and 4 at 2.58 Å) and 6 Ni (4 at 2.89 and 2 at 2.91 Å)", "Al1": "6 Ni (2 at 2.45, 2 at 2.47 and 2 at 2.55 Å), 2 Pt at 2.55 Å and 5 Al (1 at 2.77 and 4 at 2.94 Å)", "Al2": "7 Ni at 2.47 to 2.54 Å, 1 Pt at 2.58 Å and 6 Al at 2.82 to 2.97 Å"}, "lowest_mixture_of_other_formulas": [{"formula": "NiAl", "space_group": "Pm-3m", "share_of_atoms": 0.833, "formation_energy_eV_per_atom": -0.676, "structure_is_from": "the Materials Project"}, {"formula": "PtAl", "space_group": "P2_13", "share_of_atoms": 0.167, "formation_energy_eV_per_atom": -1.11, "structure_is_from": "the Materials Project"}], "energy_above_that_mixture_meV_per_atom": 20}, "structure": {"cell": {"a": 4.098, "b": 12.3, "c": 5.819}, "sites": [["Ni", "2a", 0, 0, 0], ["Ni", "4i", 0, 0.3354, 0], ["Ni", "4j", 0, 0.3342, 0.5], ["Pt", "2d", 0, 0, 0.5], ["Al", "4l", 0, 0.5, 0.2382], ["Al", "8n", 0, 0.1714, 0.2448]], "relaxed_in": "r²SCAN", "before_relaxation": {"source": "a calculated one from the Alexandria database", "space_group": "Cmmm", "cell": {"a": 4.111, "b": 12.344, "c": 5.946}, "sites": [["Ni", "2a", 0, 0, 0], ["Ni", "4i", 0, 0.3352, 0], ["Ni", "4j", 0, 0.3334, 0.5], ["Pt", "2d", 0, 0, 0.5], ["Al", "4l", 0, 0.5, 0.2387], ["Al", "8n", 0, 0.1711, 0.245]]}}, "notes_on_the_results": {"notes": ["The relaxed crystal is itself among the listed phases, one from Alexandria.", "No lower state came from starting with parallel spins."]}, "run_times": {"relaxation_and_ground_state": ["The learned potential PET-OMat, first guess at the structure, which DFT may not use (12 atoms): 15 s on 4 vCPUs (AMD EPYC).", "r²SCAN single point, 5 runs (12 atoms): from 10 s (216 k-points, light settings) to 22 s (576 k-points) on 4 vCPUs (AMD EPYC), summing to 78 s.", "r²SCAN relaxation, 2 runs (12 atoms): 10 s (270 k-points, 5 steps) and 18 s (576 k-points, 4 steps) on 16 vCPUs (AMD EPYC).", "r²SCAN single point with band energies (12 atoms, 320 k-points, bands at 256 k-points): 14 s on 16 vCPUs (AMD EPYC).", "r²SCAN single point with density of states (12 atoms, 144 k-points, 1,152-point k-mesh for the density of states): 7 s on 16 vCPUs (AMD EPYC).", "r²SCAN+SOC single point with density of states (12 atoms, 144 k-points, 1,152-point k-mesh for the density of states): 26 s on 16 vCPUs (AMD EPYC).", "Together these used 26 vCPU-minutes."]}}